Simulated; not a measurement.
{"formula": "MnTiO3", "space_group": "P-1", "property": "magnetic ordering temperature, exchange couplings and magnons", "method": {"name": "r²SCAN+U (U = 1.7 eV on Mn and 1.4 eV on Ti) fit to collinear orders' energies, with a classical Monte Carlo", "program": "The DFT code and UppASD 6.0.2", "known_error": "On oxides and fluorides with a U it was mostly too low, and came within a quarter of the measured ordering temperature for 7 of 9 in our first test but only 1 of 11 in a second, where it gave 0.1 to 2 times the measured one, and it was far too high for a ferromagnetic iodide."}, "notes": ["The couplings are from the energies of collinear orders, with the relaxed crystal held. 41 runs were made, in cells of up to 30 atoms. The k-meshes have 96 to 320 points.", "The magnons are from linear spin-wave theory without anisotropy.", "The Curie–Weiss temperature is much rougher than an ordering temperature, and can have the wrong sign where couplings compete.", "A coupling's neighbours are the number of such pairs that an atom of its first site has, on average.", "With the same couplings, quantum spins S would have mean-field and Curie–Weiss temperatures (S + 1)/S times as large as these classical ones.", "With a U the couplings and magnons may still be too strong. Classical spins order too low, which can hide that in the temperature.", "The remaining notes are on the crystal's structure and ground state.", "In our tests on oxides of divalent Mn or Ni, the gap in r²SCAN with a U was mostly too narrow, by up to 1.8 eV.", "r²SCAN+U can choose the wrong magnetic order, or give one to a crystal that really has none."], "caution": "Some of these results are doubtful; see the notes after them.", "values": {"neel_temperature_K": 26, "mean_field_temperature_K": 94, "curie_weiss_temperature_K": -86, "model_keeps_the_order": true, "magnon_bandwidth_meV": 11, "fastest_magnon_speed_km_per_s": 4.2, "slowest_magnon_speed_km_per_s": 0.39, "mean_spins_with_what_they_induce_μB": {"Mn": 5.0}, "chief_couplings": [{"pair": "Mn–Mn", "distance_Å": 3.03, "neighbours": 2, "spins": "opposed", "J_meV": -11.5}, {"pair": "Mn–Mn", "distance_Å": 3.25, "neighbours": 1, "spins": "opposed", "J_meV": 1.1}, {"pair": "Mn–Mn", "distance_Å": 3.28, "neighbours": 1, "spins": "parallel", "J_meV": 1.7}, {"pair": "Mn–Mn", "distance_Å": 4.51, "neighbours": 1, "spins": "parallel", "J_meV": 0.7}, {"pair": "Mn–Mn", "distance_Å": 4.6, "neighbours": 1, "spins": "opposed", "J_meV": -0.6}, {"pair": "Mn–Mn", "distance_Å": 5.43, "neighbours": 1, "spins": "opposed", "J_meV": 0.38}, {"pair": "Mn–Mn", "distance_Å": 5.43, "neighbours": 1, "spins": "opposed", "J_meV": 0.3}, {"pair": "Mn–Mn", "distance_Å": 5.49, "neighbours": 1, "spins": "parallel", "J_meV": 0.01}, {"pair": "Mn–Mn", "distance_Å": 5.85, "neighbours": 1, "spins": "parallel", "J_meV": -0.41}, {"pair": "Mn–Mn", "distance_Å": 5.89, "neighbours": 1, "spins": "opposed", "J_meV": -0.41}, {"pair": "Mn–Mn", "distance_Å": 6.01, "neighbours": 2, "spins": "opposed", "J_meV": -0.34}, {"pair": "Mn–Mn", "distance_Å": 6.01, "neighbours": 2, "spins": "parallel", "J_meV": -0.26}, {"pair": "Mn–Mn", "distance_Å": 7.22, "neighbours": 1, "spins": "opposed", "J_meV": -0.46}, {"pair": "Mn–Mn", "distance_Å": 7.31, "neighbours": 1, "spins": "parallel", "J_meV": -0.39}, {"pair": "Mn–Mn", "distance_Å": 7.36, "neighbours": 2, "spins": "parallel", "J_meV": -0.03}]}, "measured": ["Measured on MnTiO3 (I, R-3): Curie-Weiss temperature -219 K (magnetic susceptibility).", "Measured on MnTiO3 (ilmenite, R-3): Néel temperature 64 K.", "Measured on MnTiO3 (R-3): Néel temperature 65 K.", "Measured on MnTiO3 (R-3): highest magnon energy 10.7 meV (at 2 K, by inelastic neutron scattering)."], "structure": {"cell": {"a": 3.028, "b": 6.004, "c": 6.659, "alpha": 106.6, "beta": 90.33, "gamma": 104.31}, "sites": [["Mn", "2i", 0.1348, 0.2798, 0.3271], ["Ti", "2i", 0.3533, 0.7069, 0.1827], ["O", "2i", 0.0479, 0.0923, 0.8083], ["O", "2i", 0.282, 0.5692, 0.8673], ["O", "2i", 0.3491, 0.693, 0.4552]], "relaxed_in": "r²SCAN+U (U = 1.7 eV on Mn and 1.4 eV on Ti)", "starting_structure": "a calculated one from the Alexandria database"}, "ground_state": {"method": "r²SCAN+U", "program": "dft", "energy_above_hull_meV_per_atom": 61, "magnetic_order": "antiferromagnetic"}, "notes_on_the_results": {"notes": ["They are fitted to E = −Σ J e·e over pairs of unit vectors, so a positive J favours parallel spins. There are 23 couplings, out to 7.4 Å, which take in those of longer bonds. Of the couplings, 8 are too small to tell from none, and taken as none. The fit misses the energies by 0.02 meV per spin, where those energies span 27 meV per spin.", "All of one atom's couplings add up to: Mn +24.4 meV. In such a sum each counts as positive where it favours this order. In the model, parallel spins lie 23 meV per spin above this order, with the structure held.", "In the model this order is stable against every small turn, so no spiral, canting or other order lies lower.", "In one direction its order has next to no stiffness, since its layers or chains are hardly coupled or since couplings cancel, and a lone layer or chain of such spins never quite orders. So the Monte Carlo's figure is only an estimate: the temperature at which the order spreads across the finite sample that was simulated, or across one of its layers. Whether and where the real crystal orders would depend on its anisotropy and on quantum fluctuations, which are left out.", "The remaining notes are on the crystal's structure and ground state.", "The crystal lies 61 meV per atom above another structure of this formula, a measured one (COD 9007384) in space group R-3."]}, "run_times": {"this_property": ["r²SCAN+U single point, 41 runs (spin-polarised): from 41 s (10 atoms, 320 k-points) to 11 min (30 atoms, 96 k-points) on 4 vCPUs (Intel Xeon), summing to 2.8 h.", "UppASD, classical Heisenberg Monte Carlo temperature scan with the model's ground state and spin waves (4 spins and 38 couplings per cell, supercells of some thousands of spins): 19 s on 16 vCPUs (AMD EPYC).", "Together these used 11 vCPU-hours."]}}